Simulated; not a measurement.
{"formula": "C6H6KNaO7", "space_group": "P-1", "property": "orbital make-up of the electronic states", "method": {"name": "r²SCAN+rVV10, with Löwdin's projections of the states", "program": "our DFT code", "known_error": "In our tests on 61 crystals, our DFT code and VASP agreed within 0.05 eV on a centre and 1 point on a share nine times in ten, but another choice of orbitals often changes a share by 10 to 60% of itself, and typically moves a centre by 0.1 eV, or by 0.3 for an early metal's d and 0.7 for a metal's p."}, "notes": ["Our DFT code projects the states on free atoms' orbitals, made orthogonal by Löwdin's method, and our own script averages over energy, so counts and shares are approximate.", "A shell's centre is the mean energy of the middle 80% of its filled states, over all its element's atoms, and its marks are the means around their 10% and 90% points. Its count includes its share of the bonds, so a formally empty shell has one too.", "What a shell has below the lowest energy that is counted, as in the 2s bands of N, O and F, is left out, so its count can be short.", "Energies are from the valence-band top, and states are counted down to −12 eV, or −17 for K 3p. A shell may have gaps between its marks, so its centre is a mean and needn't be a level. Weight in a distant band can pull a mark far out, and the centre too.", "The shares of the highest filled and the lowest empty state are means over any states that are degenerate with them. Those within 0.3 eV can differ, since a flatter band nearby can outweigh that state.", "The rest of the states lies in shells that aren't named, such as most elements' outer s, or in no orbital, as between the atoms. Most metals' empty p shells aren't projected on, so their neighbours' counts and shares take in part of that weight.", "The remaining notes are on the crystal's structure and ground state.", "The gap in r²SCAN+rVV10 is typically 20 to 30% too narrow, by our tests."], "caution": "The crystal's structure or ground state is in some doubt; see the notes after the results.", "values": {"filled_shells": {"K 3p": {"electrons_per_atom": 6.0, "centre_eV": -11.14, "lower_mark_eV": -11.2, "upper_mark_eV": -10.9}, "H 1s": {"electrons_per_atom": 0.6, "centre_eV": -5.23, "lower_mark_eV": -9.2, "upper_mark_eV": -2.5}, "C 2p": {"electrons_per_atom": 2.3, "centre_eV": -5.12, "lower_mark_eV": -8.9, "upper_mark_eV": -1.8}, "O 2p": {"electrons_per_atom": 4.7, "centre_eV": -3.03, "lower_mark_eV": -7.1, "upper_mark_eV": -0.4}}, "shares_within_0.3_eV_of_the_valence_band_top_percent": {"O 2p": 81, "C 2p": 15, "H 1s": 1, "the rest": 3}, "shares_within_0.3_eV_of_the_conduction_band_bottom_percent": {"C 2p": 51, "O 2p": 32, "H 1s": 7, "the rest": 10}, "shares_of_the_highest_filled_state_percent": {"O 2p": 78, "C 2p": 19, "the rest": 3}, "shares_of_the_lowest_empty_state_percent": {"C 2p": 53, "O 2p": 31, "H 1s": 6, "the rest": 10}}, "structure": {"cell": {"a": 5.808, "b": 8.194, "c": 10.039, "alpha": 72.94, "beta": 76.57, "gamma": 71.22}, "sites": [["K", "2i", 0.1904, 0.2036, 0.7125], ["Na", "2i", 0.2645, 0.8768, 0.5531], ["H", "1a", 0, 0, 0], ["H", "1h", 0.5, 0.5, 0.5], ["H", "2i", 0.0928, 0.5966, 0.6584], ["H", "2i", 0.2002, 0.3861, 0.0022], ["H", "2i", 0.412, 0.6375, 0.8305], ["H", "2i", 0.3655, 0.558, 0.0981], ["H", "2i", 0.4351, 0.2019, 0.0668], ["C", "2i", 0.0892, 0.1518, 0.107], ["C", "2i", 0.2143, 0.3456, 0.2229], ["C", "2i", 0.2431, 0.275, 0.0933], ["C", "2i", 0.2517, 0.1899, 0.354], ["C", "2i", 0.4079, 0.533, 0.3073], ["C", "2i", 0.4046, 0.451, 0.1916], ["O", "2i", 0.0259, 0.5385, 0.7525], ["O", "2i", 0.0421, 0.8975, 0.7818], ["O", "2i", 0.1114, 0.1044, 0.9919], ["O", "2i", 0.0817, 0.1971, 0.4588], ["O", "2i", 0.3541, 0.6947, 0.2919], ["O", "2i", 0.4451, 0.0663, 0.349], ["O", "2i", 0.4796, 0.419, 0.4222]], "relaxed_in": "r²SCAN+rVV10", "starting_structure": "a measured one from the Crystallography Open Database"}, "ground_state": {"method": "r²SCAN+rVV10", "program": "our DFT code", "energy_above_hull_meV_per_atom": 121, "magnetic_order": "none"}, "notes_on_the_results": {"notes": ["The highest energy at which K 3p holds most of the states is −11.05 eV, and the next band begins 0.15 eV above that.", "The remaining notes are on the crystal's structure and ground state.", "Its volume ends 5% smaller than in the measured structure from which it began."]}, "run_times": {"this_property": ["Our DFT code, r²SCAN+rVV10 single point with density of states (42 atoms, 60 k-points, 480-point k-mesh for the density of states): 1.9 min on 16 vCPUs (AMD EPYC)."]}}